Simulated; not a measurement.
{"formula": "Sc2TiAl3", "space_group": "P6_3/mmc", "property": "plasma frequency and Fermi velocity", "method": {"name": "r²SCAN", "program": "The DFT code and BoltzTraP2 26.3.1", "known_error": "In our tests on 28 metals, its plasma frequencies missed the measured ones by 13% in the median and were mostly too high, most of all in the magnets Fe and FeSn, at 1.7 and 2.6 times the measured."}, "notes": ["BoltzTraP2 interpolated the bands from 1440 irreducible k-points. The sums over the Fermi surface are at 300 K, without spin–orbit coupling, averaged over magnetic domains. The plasma frequency is Drude's, unscreened. All electrons are taken to have one mean free path λ, which isn't calculated. Correlations that make electrons heavier are left out.", "These are the figures of the magnetic order that is given, and can change much with that order."], "caution": "The crystal's structure or ground state is in some doubt; see the notes after the results.", "structure": {"cell": {"a": 5.494, "c": 8.653}, "sites": [["Sc", "4f", "1/3", "2/3", 0.051], ["Ti", "2a", 0, 0, 0], ["Al", "6h", 0.8289, 0.6578, 0.25]], "relaxed_in": "r²SCAN", "starting_structure": "a calculated one from the Alexandria database"}, "values": {"plasma_frequency_eV": 2.3, "rms_fermi_velocity_1e5_m_per_s": 2.24, "resistivity_times_mean_free_path_1e-16_ohm_m2": 22.6, "lowest_plasma_frequency_eV": 1.98, "highest_plasma_frequency_eV": 2.83, "resistivity_times_mean_free_path_along_best_axis_1e-16_ohm_m2": 15.1, "resistivity_times_mean_free_path_along_worst_axis_1e-16_ohm_m2": 30.2}, "ground_state": {"method": "r²SCAN", "program": "dft", "energy_above_hull_meV_per_atom": 42, "magnetic_order": "antiferromagnetic"}, "notes_on_the_results": {"notes": ["The plasma frequency is 1.98 eV in the ab plane and 2.83 along c, with a root mean square of 2.30. On their own k-mesh, these sums have 0.76 states per eV and atom at the Fermi level.", "The resistivity times λ is 30.2 × 10⁻¹⁶ Ω m² in the ab plane and 15.1 along c, with a harmonic mean of 22.6.", "The remaining notes are on the crystal's structure and ground state.", "DFT often gives a metal weak moments that the real one lacks, so this one's may not be real."]}, "run_times": {"this_property": ["r²SCAN single point with band energies, 12 runs (24 atoms, 300 k-points, spin-polarised): from 49 s (bands at 225 k-points) to 2.2 min (bands at 320 k-points) on 16 vCPUs, summing to 19 min.", "BoltzTraP2, band interpolation and Boltzmann transport, 5 runs (24 atoms, 30 bands): from 4 s (40 irreducible k-points) to 23 s (1,440 irreducible k-points) on 4 vCPUs (AMD EPYC), summing to 46 s.", "Together these used 5.1 vCPU-hours."]}}